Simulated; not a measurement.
{"formula": "RbSeF6", "space_group": "R-3m", "property": "Bader charges", "method": {"name": "r²SCAN, with Bader's analysis of the density", "program": "our DFT code", "known_error": "In our tests on over 100 crystals, our DFT code's and VASP's mean charges of an element differed by 0.01 e in the median, and by about 0.3 e at most, in perchlorates, where our DFT code's match a calculation with all the electrons."}, "notes": ["A Bader charge is not an oxidation state: in a salt it's usually smaller, and in an alloy it also counts how the atoms share the space.", "Our own script averages the atoms' charges, and gives any maximum of the density on a bond between two like atoms of a non-metal or metalloid to those atoms.", "The remaining notes are on the crystal's structure and ground state.", "r²SCAN can choose the wrong magnetic order, or give one to a crystal that really has none."], "caution": "The crystal's structure or ground state is in some doubt; see the notes after the results.", "values": {"mean_charges_e": {"Rb": 0.94, "Se": 2.78, "F": -0.62}, "mean_basin_volumes_Å3": {"Rb": 25.4, "Se": 7.4, "F": 16.0}}, "structure": {"cell": {"a": 7.691, "c": 7.534}, "sites": [["Rb", "3a", 0, 0, 0], ["Se", "3b", 0, 0, 0.5], ["F", "18h", 0.111, 0.889, 0.6426]], "relaxed_in": "r²SCAN", "starting_structure": "a calculated one from the Alexandria database"}, "ground_state": {"method": "r²SCAN", "program": "our DFT code", "energy_above_hull_meV_per_atom": 37, "magnetic_order": "antiferromagnetic", "kind_of_order_is_decided_in_this_method": false}, "notes_on_the_results": {"notes": ["The remaining notes are on the crystal's structure and ground state.", "The magnetic order is undecided, since the lowest states are too close to rank with confidence.", "The gap depends on the order: in r²SCAN and on the same k-points, another state, with a net moment of 1.0 μB per formula unit, has a gap that is 0.37 eV narrower.", "Where a spin is spread over several atoms, as here, the gap in r²SCAN was typically about half of HSE06's in our tests."]}, "run_times": {"this_property": ["Our DFT code, r²SCAN single point with Bader charges (32 atoms, 108 k-points, spin-polarised): 42 s on 16 vCPUs (Intel Xeon)."]}}